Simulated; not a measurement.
{"formula": "NaCa2LaS4", "space_group": "P2/m", "property": "band gap", "method": {"name": "HSE06, without phonons or spin–orbit coupling, but for the values that name the coupling", "program": "dft", "known_error": "In our tests on 150 semiconductors to which it gave 1 to 4 eV, HSE06 missed the measured gap by 0.3 eV on average, and was up to about 1 eV too narrow in ionic ones."}, "structure": {"cell": {"a": 6.992, "b": 4.12, "c": 7.067, "beta": 108.66}, "sites": [["Na", "1a", 0, 0, 0], ["Ca", "1f", 0, 0.5, 0.5], ["Ca", "1g", 0.5, 0, 0.5], ["La", "1e", 0.5, 0.5, 0], ["S", "2m", 0.25, 0, 0.7461], ["S", "2n", 0.2595, 0.5, 0.2599]], "relaxed_in": "r²SCAN", "starting_structure": "a calculated one from the Alexandria database"}, "values": {"band_gap_eV": 2.55, "gap_type": "direct", "valence_top_at": "Γ", "conduction_bottom_at": "Γ", "least_direct_gap_eV": 2.55, "band_gap_with_spin_orbit_eV": 2.53}, "ground_state": {"method": "r²SCAN", "program": "dft", "energy_above_hull_meV_per_atom": 23, "band_gap_eV": 2.05, "magnetic_order": "none"}, "notes_on_the_results": {"notes": ["The gap with spin–orbit coupling is HSE06's, less the 0.02 eV that the coupling takes from the gap in r²SCAN on this structure."]}, "run_times": {"this_property": ["HSE06 single point with band energies (8 atoms, 54 k-points, bands at 4 k-points): 18 s on 16 vCPUs (Intel Xeon).", "r²SCAN+SOC single point with band energies (8 atoms, 54 k-points, with a search for the band edges over many further k-points): 12 s on 16 vCPUs (Intel Xeon).", "Together these used 8.0 vCPU-minutes.", "Of these, the runs added for a study of the band edges with spin–orbit coupling (methods run: r²SCAN+SOC) used 3.2 vCPU-minutes.", "A calculation may also rest on runs that weren't added for it."]}}